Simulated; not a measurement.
{"material": "amorphous SiO₂/largely crystalline HfO₂ with an oxide layer of Tc, at 10.9×10¹⁴ cations/cm²", "family": "thinner and thicker dipole layers between amorphous silica and largely crystalline hafnia", "design": {"dopant": "Tc", "codopant": null, "share": 50, "cations": 12}, "added_cations_1e14_per_cm2": {"Tc": 10.88}, "method": "Learned potentials made this structure. NEP89 quenched the two films, and PET-MAD relaxed them, and then, with every mass set to 25 u, melted the middle of the stack at 5000 K, held it at 3200 K for 4.5 ps, cooled it to 1400 K in 9 ps and then to 100 K, and relaxed it. r²SCAN at 500 eV (PAW, Γ point, dipole correction) then relaxed it for up to 12 steps, towards 0.12 eV/Å. Atoms tagged 0 stayed where the potentials put them, and those tagged 2 moved as one body. The undoped stacks' and crystalline oxides' values were calculated beforehand in the DFT code, with the same PAW files. A threshold shift is the vacuum step of a blank, which is the same stack with a layer of HfO₂, less this stack's. In trials with Tc alone, at eight cations a cell, no chain of bonds joined the silica to the hafnia in 8 of 11 cells. The shift of such a cell is that of two separate faces with the oxide between them, and not of a bonded gate stack. The blank's layer has as many cations as this one. What HSE06 adds to the blank is taken from a blank with eight. No cell was tested for whether bonds still join the silica to the hafnia.", "check_against_measurements": "At this dose the method failed its check. With La, Al and Y, mean shifts from the blank were 0.37 V off, where predicting no shift gives 0.29, though the three came out in the measured order. From the stack with no layer, which wasn't the check's zero, they were 0.20 V off. The measured values were interpolated or scaled from other doses, and the other elements and quantities are unchecked at this one. No measured shift was compared for Tc.", "limits": "There is no silicon channel, gate metal or fixed charge, and the layer was put at the interface by hand. The potentials have no explicit long-range electrostatics. PET-MAD's energies favour large dipoles more than r²SCAN's do, so it probably exaggerates differences between layers. The slab's free faces can set its gap. The melt's height is fixed by an assumed volume for each oxide, which the added thickness mostly repeats.", "note": "This is one small glass. Its step scatters from glass to glass by 0.6 to 1.2 V, depending on the layer, so only the mean of many is a prediction. A state's shares are as the DFT code divides it among the atoms, and another division would give other shares.", "zero_of_the_shifts": "The blank only adds HfO₂ to HfO₂, which should shift nothing, yet its vacuum step lies 0.41 ± 0.05 V from that of the stack with no layer, for an unknown cause. So the zero of these shifts is unsure by about that much, and those from the blank were mostly more negative than the measured ones.", "left_out_of_the_mean_because": "the gap was under 0.2 eV", "r2SCAN": {"vacuum_step_hafnia_less_silica_eV": -2.209, "slab_gap_eV": 0.072, "highest_filled_state_shares": {"O": 0.42, "Si": 0.0, "Hf": 0.04, "Tc": 0.55}, "lowest_empty_state_shares": {"O": 0.43, "Si": 0.0, "Hf": 0.04, "Tc": 0.53}, "threshold_shift_V": 0.265, "largest_force_left_eV_per_angstrom": 0.461, "dopants": {"Tc": {"effective_coordination_number": 3.96, "oxygen_bond_angstrom": 1.737, "share_of_its_oxygens_on_Si": 0.0, "share_of_its_oxygens_on_Hf": 0.42}}, "Si_O_Si_bridges": 48, "oxygens_on_one_Si": 0, "O_O_bonds": 1}, "structure_from_the_learned_potentials": {"cell_angstrom": [10.5, 10.5, 35.0], "elements": "O O O O O Si Si O O O O O O O Si O O Si O O O Si Si Si Si O O Si O O O Si O Si O O O O O O O Si O O O Si O Si O O Si Si O O Si O Si O O Si Si O O O Si O Si O O Si O Si Hf Hf Hf Hf Hf O O O O Hf O O Hf O Hf Hf Hf O O O O Hf O Hf O O O O O O O O O O O O O O O Hf Hf O Hf O Hf O O O Hf O Hf O O O O Hf O Hf O Hf Hf Hf O O O O O O O O O Hf O Tc O O Tc Tc Tc O O O O O O O Tc O O O O Tc O O O O O Tc O O O O Tc O O O Tc O O O O Tc O O O O O O O O O O Tc O O Tc", "tags": "111011110011111000011110100010110000011011011000010000010010110001100001212121212122212122111222111222212211211212212212111122111111212212212211111111111111111111111111111111111111111111111111111111", "positions_angstrom": [[2.872, 8.601, 12.46], [2.342, 7.491, 10.148], [2.172, 4.587, 9.863], [6.349, 4.383, 5.595], [7.074, 8.935, 9.199], [3.099, 7.249, 11.567], [1.874, 4.494, 11.456], [4.697, 7.17, 11.291], [3.03, 7.819, 5.948], [0.044, 4.913, 8.326], [10.342, 0.288, 9.787], [8.042, 3.57, 11.907], [8.599, 9.864, 11.481], [6.069, 5.047, 11.265], [2.412, 10.051, 11.853], [4.617, 9.996, 6.116], [5.6, 1.878, 5.602], [1.66, 4.864, 8.382], [2.139, 3.711, 7.35], [2.407, 5.885, 12.141], [7.382, 7.456, 11.293], [6.531, 3.511, 11.298], [2.456, 8.811, 9.225], [7.954, 4.515, 5.86], [6.096, 6.558, 10.759], [3.749, 8.804, 8.297], [10.024, 2.492, 7.281], [2.183, 3.877, 5.729], [6.532, 2.895, 9.782], [4.959, 3.397, 7.675], [0.816, 10.188, 12.181], [9.516, 3.206, 11.319], [3.728, 3.622, 5.299], [8.817, 10.15, 5.996], [9.662, 0.844, 5.264], [1.021, 2.878, 5.134], [1.15, 9.013, 8.294], [5.405, 2.641, 12.108], [6.257, 6.505, 9.135], [2.187, 6.271, 7.787], [0.271, 4.196, 11.698], [3.92, 2.177, 11.583], [5.723, 0.973, 8.074], [9.509, 8.334, 9.666], [2.594, 10.049, 10.24], [6.803, 7.678, 8.147], [1.872, 5.429, 5.32], [10.202, 9.527, 8.778], [5.679, 7.827, 6.978], [3.382, 0.793, 12.275], [5.149, 3.364, 6.047], [10.038, 2.383, 5.654], [9.385, 9.998, 7.497], [8.171, 4.303, 7.475], [5.798, 0.552, 6.492], [4.086, 2.086, 9.941], [9.48, 3.697, 8.223], [8.848, 3.365, 5.114], [9.821, 1.739, 11.903], [4.233, 8.568, 6.783], [8.114, 8.665, 10.469], [9.308, 3.152, 9.715], [7.244, 10.468, 6.113], [8.555, 5.945, 5.343], [9.135, 7.288, 6.063], [2.786, 3.272, 11.979], [5.302, 2.332, 8.874], [8.223, 7.359, 7.421], [0.26, 7.228, 6.24], [1.817, 6.752, 6.276], [8.934, 8.699, 5.261], [10.006, 0.236, 11.38], [0.94, 1.332, 29.45], [5.299, 6.334, 22.146], [3.535, 3.082, 28.365], [4.871, 8.166, 25.72], [8.783, 6.582, 28.342], [6.433, 3.614, 25.673], [2.419, 4.831, 28.07], [6.985, 6.98, 22.892], [7.664, 4.833, 28.057], [6.117, 10.256, 21.578], [4.906, 3.086, 29.839], [7.348, 10.076, 29.875], [6.2, 1.33, 29.461], [4.085, 2.17, 23.991], [3.536, 6.584, 28.362], [4.669, 4.846, 25.643], [8.781, 10.082, 28.341], [2.092, 3.08, 29.886], [5.203, 1.518, 21.041], [9.065, 6.553, 26.261], [4.11, 10.041, 26.094], [6.2, 4.832, 29.459], [10.15, 3.082, 29.817], [0.945, 4.829, 29.452], [1.956, 8.416, 24.696], [6.908, 2.828, 23.113], [6.082, 6.359, 25.729], [4.945, 1.338, 27.88], [4.946, 8.332, 27.878], [7.349, 6.582, 29.873], [2.091, 6.582, 29.879], [10.006, 7.649, 16.992], [7.665, 8.331, 28.054], [10.192, 1.335, 27.86], [7.402, 0.508, 19.966], [9.154, 8.41, 24.314], [10.193, 8.336, 27.862], [2.747, 3.458, 22.225], [2.772, 4.818, 24.594], [6.202, 8.329, 29.457], [0.057, 8.542, 25.775], [7.348, 3.083, 29.875], [0.944, 8.333, 29.45], [3.6, 6.592, 26.238], [3.534, 10.085, 28.362], [4.904, 10.085, 29.834], [1.648, 6.562, 22.707], [2.09, 10.083, 29.883], [6.025, 1.645, 18.926], [9.02, 10.158, 26.189], [7.809, 10.17, 24.429], [6.868, 1.288, 25.419], [10.151, 6.583, 29.816], [4.904, 6.584, 29.838], [3.91, 3.052, 26.329], [7.727, 6.866, 24.685], [4.085, 6.0, 17.068], [4.881, 3.088, 22.351], [5.46, 4.549, 21.155], [10.172, 4.78, 25.73], [8.782, 3.083, 28.342], [4.849, 1.361, 25.645], [2.417, 1.334, 28.067], [10.193, 4.83, 27.864], [6.747, 8.676, 25.278], [2.42, 8.336, 28.069], [4.943, 4.837, 27.879], [6.522, 4.549, 16.702], [10.148, 10.088, 29.816], [7.664, 1.331, 28.064], [8.231, 4.669, 21.207], [0.004, 1.379, 25.784], [0.868, 6.441, 25.405], [2.324, 6.765, 24.193], [1.017, 3.213, 25.786], [4.74, 9.832, 15.936], [9.764, 9.405, 21.582], [2.616, 5.735, 17.839], [9.067, 7.46, 15.615], [4.113, 7.305, 23.839], [6.212, 4.938, 14.035], [8.763, 5.66, 15.234], [8.326, 5.502, 18.671], [9.904, 2.255, 21.732], [6.609, 3.498, 19.169], [0.46, 4.266, 23.524], [7.262, 5.056, 19.892], [1.354, 1.689, 23.91], [3.606, 6.6, 20.943], [10.064, 10.237, 20.152], [4.952, 8.623, 21.388], [3.553, 8.176, 20.083], [9.318, 2.701, 19.047], [2.447, 9.363, 20.523], [5.941, 10.496, 23.526], [4.773, 1.862, 14.919], [1.501, 1.905, 19.748], [10.475, 2.857, 20.264], [8.999, 3.055, 26.258], [4.051, 1.646, 18.334], [5.082, 4.812, 23.604], [6.554, 1.253, 17.058], [2.302, 1.508, 18.167], [6.32, 10.111, 19.416], [4.476, 8.602, 18.747], [6.848, 0.136, 14.367], [7.313, 4.497, 15.223], [2.744, 4.282, 18.736], [0.404, 4.466, 20.44], [1.954, 10.413, 17.847], [1.029, 10.256, 25.957], [7.712, 2.949, 24.668], [8.115, 9.936, 22.298], [9.761, 7.763, 21.24], [2.287, 7.174, 18.877], [1.401, 5.558, 16.685], [0.495, 9.783, 22.667], [1.712, 2.396, 16.888], [6.436, 6.571, 20.214], [7.584, 8.212, 15.867], [8.487, 4.725, 24.43], [9.847, 8.185, 14.316], [5.742, 0.625, 15.534], [7.838, 2.926, 14.949], [9.021, 1.549, 24.269], [1.877, 3.322, 23.769]]}, "structure_after_r2SCAN": {"cell_angstrom": [10.5, 10.5, 35.0], "elements": "O O O O O Si Si O O O O O O O Si O O Si O O O Si Si Si Si O O Si O O O Si O Si O O O O O O O Si O O O Si O Si O O Si Si O O Si O Si O O Si Si O O O Si O Si O O Si O Si Hf Hf Hf Hf Hf O O O O Hf O O Hf O Hf Hf Hf O O O O Hf O Hf O O O O O O O O O O O O O O O Hf Hf O Hf O Hf O O O Hf O Hf O O O O Hf O Hf O Hf Hf Hf O O O O O O O O O Hf O Tc O O Tc Tc Tc O O O O O O O Tc O O O O Tc O O O O O Tc O O O O Tc O O O Tc O O O O Tc O O O O O O O O O O Tc O O Tc", "tags": "111011110011111000011110100010110000011011011000010000010010110001100001212121212122212122111222111222212211211212212212111122111111212212212211111111111111111111111111111111111111111111111111111111", "positions_angstrom": [[2.903, 8.618, 12.452], [2.33, 7.512, 10.155], [2.175, 4.595, 9.865], [6.349, 4.383, 5.595], [7.073, 8.937, 9.197], [3.093, 7.255, 11.564], [1.871, 4.504, 11.453], [4.684, 7.141, 11.275], [3.03, 7.819, 5.948], [0.044, 4.913, 8.326], [10.344, 0.286, 9.787], [8.049, 3.549, 11.912], [8.608, 9.853, 11.487], [6.101, 5.048, 11.294], [2.425, 10.062, 11.847], [4.617, 9.996, 6.116], [5.6, 1.878, 5.602], [1.66, 4.864, 8.382], [2.139, 3.711, 7.35], [2.378, 5.903, 12.141], [7.37, 7.466, 11.292], [6.544, 3.506, 11.292], [2.456, 8.824, 9.223], [7.954, 4.515, 5.86], [6.099, 6.552, 10.76], [3.749, 8.804, 8.297], [10.024, 2.492, 7.281], [2.183, 3.877, 5.729], [6.533, 2.899, 9.776], [4.959, 3.397, 7.675], [0.826, 10.177, 12.176], [9.521, 3.193, 11.315], [3.728, 3.622, 5.299], [8.817, 10.15, 5.996], [9.662, 0.844, 5.264], [1.021, 2.878, 5.134], [1.15, 9.013, 8.294], [5.415, 2.639, 12.109], [6.261, 6.503, 9.138], [2.187, 6.271, 7.787], [0.276, 4.184, 11.7], [3.926, 2.194, 11.573], [5.723, 0.973, 8.074], [9.51, 8.333, 9.668], [2.6, 10.064, 10.238], [6.803, 7.678, 8.147], [1.872, 5.429, 5.32], [10.202, 9.527, 8.778], [5.679, 7.827, 6.978], [3.385, 0.814, 12.277], [5.149, 3.364, 6.047], [10.038, 2.383, 5.654], [9.385, 9.998, 7.497], [8.171, 4.303, 7.475], [5.798, 0.552, 6.492], [4.087, 2.092, 9.937], [9.48, 3.697, 8.223], [8.848, 3.365, 5.114], [9.826, 1.728, 11.905], [4.233, 8.568, 6.783], [8.113, 8.664, 10.464], [9.312, 3.144, 9.714], [7.244, 10.468, 6.113], [8.555, 5.945, 5.343], [9.135, 7.288, 6.063], [2.806, 3.297, 11.977], [5.304, 2.334, 8.868], [8.223, 7.359, 7.421], [0.26, 7.228, 6.24], [1.817, 6.752, 6.276], [8.934, 8.699, 5.261], [10.012, 0.228, 11.377], [0.644, 0.942, 29.723], [4.99, 5.891, 22.498], [3.238, 2.693, 28.638], [4.535, 7.79, 25.965], [8.486, 6.192, 28.615], [6.095, 3.195, 25.975], [2.122, 4.441, 28.342], [6.705, 6.502, 23.176], [7.367, 4.443, 28.33], [5.958, 9.959, 21.679], [4.609, 2.697, 30.112], [7.051, 9.687, 30.148], [5.903, 0.941, 29.734], [3.762, 1.712, 24.26], [3.239, 6.194, 28.635], [4.334, 4.473, 25.933], [8.484, 9.692, 28.614], [1.795, 2.69, 30.159], [5.071, 1.242, 21.227], [8.741, 6.135, 26.514], [3.825, 9.673, 26.364], [5.904, 4.442, 29.732], [9.853, 2.692, 30.09], [0.648, 4.44, 29.725], [1.68, 8.026, 25.028], [6.625, 2.427, 23.397], [5.763, 5.996, 26.014], [4.648, 0.949, 28.153], [4.649, 7.943, 28.151], [7.052, 6.193, 30.146], [1.794, 6.193, 30.152], [9.462, 8.12, 17.79], [7.368, 7.942, 28.327], [9.896, 0.946, 28.133], [7.168, 0.15, 20.0], [8.862, 8.041, 24.572], [9.896, 7.946, 28.135], [2.465, 3.067, 22.548], [2.432, 4.421, 24.888], [5.905, 7.94, 29.73], [-0.218, 8.146, 26.048], [7.052, 2.694, 30.148], [0.647, 7.944, 29.722], [3.282, 6.209, 26.511], [3.237, 9.696, 28.634], [4.608, 9.696, 30.106], [1.329, 6.179, 23.002], [1.793, 9.693, 30.156], [5.818, 1.429, 19.097], [8.716, 9.78, 26.433], [7.547, 9.792, 24.616], [6.56, 0.866, 25.677], [9.854, 6.194, 30.089], [4.608, 6.194, 30.111], [3.596, 2.671, 26.598], [7.402, 6.532, 24.989], [3.147, 5.835, 16.752], [4.597, 2.669, 22.635], [5.152, 4.158, 21.48], [9.915, 4.37, 25.982], [8.485, 2.693, 28.615], [4.548, 0.996, 25.941], [2.12, 0.945, 28.34], [9.896, 4.441, 28.137], [6.401, 8.327, 25.457], [2.123, 7.946, 28.342], [4.646, 4.447, 28.152], [5.836, 4.876, 16.896], [9.852, 9.698, 30.088], [7.367, 0.942, 28.337], [7.918, 4.28, 21.334], [-0.305, 0.972, 26.044], [0.56, 6.069, 25.748], [2.01, 6.351, 24.489], [0.75, 2.792, 26.119], [4.16, 10.516, 15.786], [9.556, 8.964, 21.7], [2.017, 5.392, 17.914], [8.512, 8.131, 16.408], [3.849, 6.934, 24.105], [5.909, 5.592, 14.257], [8.094, 6.393, 15.923], [7.983, 5.328, 18.87], [9.787, 1.87, 21.717], [6.162, 3.369, 19.276], [0.13, 3.846, 23.899], [6.939, 4.804, 20.071], [0.944, 1.274, 24.191], [3.334, 6.286, 21.263], [9.817, 9.799, 20.266], [4.666, 8.418, 21.505], [3.371, 7.784, 20.29], [8.757, 2.316, 19.177], [2.17, 8.945, 20.476], [5.778, 10.166, 23.618], [4.818, 2.583, 15.083], [1.028, 1.538, 19.408], [10.106, 2.47, 20.181], [8.705, 2.635, 26.517], [3.814, 1.292, 18.575], [4.774, 4.368, 23.922], [6.267, 1.328, 17.184], [2.152, 1.155, 18.012], [5.997, 9.853, 19.5], [4.205, 7.986, 18.853], [6.506, 0.502, 14.391], [6.824, 5.084, 15.566], [2.433, 3.845, 18.553], [0.053, 4.075, 20.297], [1.87, 10.053, 17.697], [0.733, 9.866, 26.282], [7.39, 2.563, 24.963], [7.928, 9.531, 22.434], [9.497, 7.322, 21.369], [2.007, 6.652, 19.166], [0.489, 5.31, 17.197], [0.297, 9.311, 22.784], [1.842, 1.96, 16.591], [6.086, 6.26, 20.528], [7.097, 8.985, 16.715], [8.158, 4.279, 24.735], [9.355, 8.888, 15.172], [5.45, 1.089, 15.558], [7.609, 3.645, 15.212], [8.698, 1.17, 24.495], [1.586, 2.883, 24.071]]}, "run_times": ["melt and quench of 2 cells with the learned potential PET-MAD, 64 runs (198 atoms): 2,517 to 8,341 s each on 4 vCPUs (AMD EPYC, Intel Xeon).", "r²SCAN relaxation, 91 runs (198 atoms): 390 to 1,770 s each on 16 vCPUs (AMD EPYC, Intel Xeon).", "HSE06 single point (198 atoms): 1,706 s on 16 vCPUs (AMD EPYC).", "r²SCAN relaxation, 2 runs (198 atoms): 1,779 to 1,845 s each on 16 vCPUs (AMD EPYC, Intel Xeon)."]}